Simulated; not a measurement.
{"formula": "Na2Ca2NpO6", "space_group": "C2/m", "property": "relaxed structure and formation energy", "method": {"name": "r²SCAN", "program": "dft", "known_error": "On compounds of Pa to Cm in our tests, with or without rVV10, it missed over 50 measured formation enthalpies by 0.07 to 0.08 eV per atom and 147 volumes by 2.2% on average."}, "notes": ["A learned potential took the relaxation's first steps, and DFT finished it. No distortion of lower symmetry was looked for, except any that an order of spins or orbitals brings, so the crystal may be unstable against one.", "The values with spin–orbit coupling rest on a further run, with no atom moved and the spins started along c. All the others leave it out. With Pa to Cm we haven't tested the coupling's effect on the formation energy against measurement, and it can differ much between functionals and between programs.", "The hull is built from a list of measured and predicted phases of these elements, in the same method. Most of those were relaxed by a learned potential and then loosely by DFT, which in a few left the potential's cell as it was.", "In our tests the cohesive energies of Th to Cm missed by up to 1 eV per atom.", "A label such as O1 counts that element's sites, in the structure's order.", "The formation energy is relative to bcc Na, fcc Ca, α-Np and O₂ molecules.", "Our list of phases has no other structure of this formula, so none was compared.", "A partly filled 5f shell has several states in r²SCAN, and a calculation can end in one that is up to 0.1 eV per atom above the lowest, with another gap and another ranking of the magnetic orders.", "The moments on neptunium are the spins alone, without the orbital moment, which opposes the spin and is usually as large or larger. The real moments on neptunium, and their order, may be quite different, or they may vanish.", "Neptunium has no stable isotope, so this crystal is radioactive.", "With spin–orbit coupling a gap in r²SCAN is usually too narrow, so it needn't be nearer the real one than the gap without.", "r²SCAN can choose the wrong magnetic order, or give one to a crystal that really has none."], "caution": "Some of these results are doubtful; see the notes after them.", "values": {"formation_energy_eV_per_atom": -2.858, "energy_above_hull_meV_per_atom": 57, "cohesive_energy_eV_per_atom": 5.38, "band_gap_eV": 2.22, "gap_is_direct": true, "least_direct_gap_eV": 2.22, "density_g_per_cm3": 4.65, "volume_Å3_per_atom": 14.91, "magnetic_order": "ferromagnetic", "kind_of_order_is_decided_in_this_method": false, "net_moment_μB_per_formula_unit": 1.0, "formation_energy_with_spin_orbit_eV_per_atom": -2.885, "band_gap_with_spin_orbit_eV": 1.91, "dimensions_of_bonding": 3, "is_polar": false, "nearest_neighbours_Å": {"Np–O": 2.04, "Ca–O": 2.3, "Na–O": 2.46}, "neighbours": {"Na": "6 O (4 at 2.46 and 2 at 2.65 Å) [NaO₆ octahedron, angles 75 to 100°]", "Ca": "6 O (2 at 2.30, 2 at 2.35 and 2 at 2.41 Å) [CaO₆ octahedron, angles 74 to 104°]", "Np": "6 O (2 at 2.04 and 4 at 2.10 Å) [NpO₆ octahedron, angles 84 to 96°]", "O1": "1 Np at 2.04 Å, 2 Ca at 2.35 Å and 2 Na at 2.46 Å", "O2": "1 Np at 2.10 Å, 2 Ca at 2.30 and 2.41 Å and 2 Na at 2.46 and 2.65 Å"}, "shortest_distances_of_other_pairs_Å": {"Ca–Ca": 3.27, "Na–Ca": 3.35, "Na–Np": 3.37, "Na–Na": 3.39, "Ca–Np": 3.39}, "lowest_mixture_of_other_formulas": [{"formula": "Ca3NpO6", "space_group": "R-3", "share_of_atoms": 0.455, "formation_energy_eV_per_atom": -3.33, "structure_is_by_analogy": true}, {"formula": "Na4NpO5", "space_group": "I4/m", "share_of_atoms": 0.455, "formation_energy_eV_per_atom": -2.438, "structure_is_from": "the Materials Project"}, {"formula": "CaO", "space_group": "Fm-3m", "share_of_atoms": 0.091, "formation_energy_eV_per_atom": -3.219, "structure_is_from": "the Materials Project"}], "energy_above_that_mixture_meV_per_atom": 57}, "structure": {"cell": {"a": 5.977, "b": 10.048, "c": 5.806, "beta": 109.86}, "sites": [["Na", "4g", 0, 0.1703, 0], ["Ca", "4h", 0, 0.3375, 0.5], ["Np", "2c", 0, 0, 0.5], ["O", "4i", 0.2196, 0, 0.2962], ["O", "8j", 0.21, 0.1552, 0.7032]], "relaxed_in": "r²SCAN", "before_relaxation": {"source": "a calculated one from the Alexandria database", "space_group": "C2/m", "cell": {"a": 6.022, "b": 10.136, "c": 5.912, "beta": 109.27}, "sites": [["Na", "4g", 0, 0.1675, 0], ["Ca", "4h", 0, 0.337, 0.5], ["Np", "2c", 0, 0, 0.5], ["O", "4i", 0.2219, 0, 0.2987], ["O", "8j", 0.2073, 0.1545, 0.7006]]}}, "notes_on_the_results": {"notes": ["The lowest orders that were compared lie within 1 meV per magnetic atom of each other, so in this method the crystal would order only below about 10 K, if at all, unless other pairs of spins couple more strongly.", "Through its 6 O, Na shares edges with 3 Na, 4 Ca and 2 Np, and corners with 4 Ca and 2 Np. Through its 6 O, Ca shares edges with 4 Na, 3 Ca and 3 Np, and corners with 4 Na. Through its 6 O, Np shares edges with 4 Na and 6 Ca, and corners with 4 Na.", "The magnetic order is undecided, since the lowest states are too close to rank with confidence.", "The band gap is direct, at the zone-boundary point k = (0, 1, 0). Both edges of the gap belong to the majority spin. r²SCAN puts the filled 5f levels of neptunium too high and the empty ones too low, so the real gap may be much wider than r²SCAN's, as it was by 1.5 to 2 eV in our tests of three dioxides. Here k is in the reciprocal axes of the conventional cell."]}, "run_times": {"relaxation_and_ground_state": ["The learned potential PET-OMat, first guess at the structure, which DFT may not use (11 atoms): 7 s on 4 vCPUs (AMD EPYC).", "r²SCAN single point, 6 runs: from 11 s (11 atoms, 4×4×4 k-mesh, light settings) to 45 s (22 atoms, 32 k-points, spin-polarised, light settings) on 4 vCPUs (Intel Xeon), summing to 3.1 min.", "r²SCAN single point, 10 runs (spin-polarised): from 11 s (22 atoms, 32 k-points, light settings) to 65 s (22 atoms, 147 k-points) on 16 vCPUs, summing to 4.6 min.", "r²SCAN relaxation (11 atoms, 63 k-points, spin-polarised, 7 steps): 41 s on 16 vCPUs (Intel Xeon).", "r²SCAN single point with band energies, 2 runs (11 atoms, 294 k-points, spin-polarised): 12 s (bands at 97 k-points) and 28 s (bands at 21 k-points) on 16 vCPUs.", "r²SCAN single point with band energies (11 atoms, 36 k-points, bands at 16 k-points, spin-polarised): 30 s on 4 vCPUs (Intel Xeon).", "r²SCAN+SOC single point with band energies, 2 runs (11 atoms, 36 k-points): 39 s (bands at 16 k-points) and 2.3 min (with a search for the band edges over many further k-points) on 16 vCPUs (Intel Xeon).", "Together these used 2.6 vCPU-hours."]}}